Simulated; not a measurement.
{"formula": "Sr2UO4", "space_group": "Pbam", "property": "effective masses", "method": {"name": "r²SCAN+U without spin–orbit coupling or phonons, as the bare bands' conductivity masses, averaged over each edge's carriers at 300 K", "program": "The DFT code and BoltzTraP2 26.3.1"}, "notes": ["A carrier's mass is the harmonic mean over directions.", "The distance to the next band is the least at one k-point, among the states within 0.1 eV of the edge.", "The moments are held in their order, which a real crystal may have lost at 300 K. Another order, even of nearly the same energy, can halve or double a heavy mass.", "Values are capped at 50 mₑ. A heavier mass is only rough, and the interpolation's noise can make it far too light.", "These masses can depend strongly on the U, and with the same U two codes differed by a quarter in one of our tests. Real carriers in such a crystal may hop as small polarons, which are left out.", "In reality an actinide's 5f bands are much changed by spin–orbit coupling and by correlation, which are left out, so the figures for any edge that is made of them are only a rough guide.", "The remaining notes are on the crystal's structure and ground state.", "The ground state's moments on uranium are the spins alone, without the orbital moments that spin–orbit coupling brings. The real moments on uranium, and their order, may be quite different, or they may vanish.", "In our tests on UO₂, CeO₂ and CeF₃, the gap in r²SCAN+U was about 1 to 3 eV too narrow (against the measured gaps in Chen and Kaltsoyannis, J. Phys. Chem. C 126, 11426, 2022; Lukens et al., Chemical Science, 2023; and Itoh et al., Journal of Luminescence, 2009).", "With spin–orbit coupling a gap in r²SCAN+U is usually too narrow, so it needn't be nearer the real one than the gap without.", "r²SCAN+U can choose the wrong magnetic order, or give one to a crystal that really has none."], "caution": "Some of these results are doubtful; see the notes after them.", "structure": {"cell": {"a": 6.128, "b": 10.337, "c": 3.636}, "sites": [["Sr", "4g", 0.0633, 0.3212, 0], ["U", "2b", 0, 0, 0.5], ["O", "4g", 0.2274, 0.0449, 0], ["O", "4h", 0.1428, 0.8067, 0.5]], "relaxed_in": "r²SCAN+U (U = 1 eV on uranium)", "starting_structure": "a calculated one from the Alexandria database"}, "values": {"electron_mass_mₑ": 0.78, "electron_masses_by_direction_mₑ": {"along c": 0.55, "along a": 0.9, "along b": 1.1}, "electron_density_of_states_mass_mₑ": 0.78, "effective_density_of_conduction_states_at_300_K_per_cm3": 1.7e+19, "distance_to_the_next_conduction_band_of_its_spin_eV": 0.35, "hole_mass_mₑ": 13, "hole_masses_by_direction_mₑ": {"along c": 4.5, "along b": "over 50", "along a": "over 50"}, "hole_density_of_states_mass_mₑ": 11, "effective_density_of_valence_states_at_300_K_per_cm3": 9.2e+20, "distance_to_the_next_valence_band_of_its_spin_eV": 0.0}, "ground_state": {"method": "r²SCAN+U", "program": "dft", "energy_above_hull_meV_per_atom": 0, "magnetic_order": "antiferromagnetic"}, "notes_on_the_results": {"notes": ["Holes: 4.49 mₑ along c, 71 along b and 13000 along a, with a harmonic mean of 12.7. Their density-of-states mass, with all bands and valleys, is 11.0 mₑ. At the edge's own wavevector, the next band of its spin lies 0.03 eV lower. Among the states within 0.1 eV of the edge, that vertical distance falls to zero.", "HSE06 puts a band edge in another valley, so the masses may differ from these.", "The magnetic cell is twice as large as the crystal's primitive cell. That folds the bands, so the next band can be the same one, brought from another wavevector."], "on_the_method": {"known_error": "We have no test on magnets or on bands as narrow as its holes', whose masses depend strongly on the functional and the U, and whose real carriers often hop as small polarons."}}, "run_times": {"this_property": ["r²SCAN+U single point with band energies, 6 runs (28 atoms, 80 k-points, spin-polarised): from 54 s (bands at 1 k-point) to 12 min (bands at 320 k-points) on 16 vCPUs, summing to 31 min.", "BoltzTraP2, band interpolation and Boltzmann transport (28 atoms, 10 bands, 226 irreducible k-points): 4 s on 4 vCPUs (AMD EPYC).", "Together these used 8.2 vCPU-hours."]}}